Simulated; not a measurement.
{"formula": "YRuZn2", "space_group": "Pnma", "property": "Mössbauer parameters", "of": {"nucleus": "99Ru"}, "method": {"name": "r²SCAN", "program": "dft", "known_error": "In our tests its isomer shifts missed 11 measured ones by 0.06 mm/s on average, of a range of 1.9."}, "notes": ["The parameters are for atoms at rest. Velocities are for the γ ray of 89.4 keV. The coupling is eQVzz, for the excited level's tabulated quadrupole moment Q of +231 mb (Stone, IAEA, INDC(NDS)-0833, 2021).", "The isomer shift is against Ru metal, from the density at the nucleus by a straight line that is fitted to the measured shifts of 11 sites. Four of those are complex ions, which we calculated in salts of our own choice. We haven't compared this nucleus's calculated couplings with measured ones."], "structure": {"cell": {"a": 7.416, "b": 7.156, "c": 5.437}, "sites": [["Y", "4c", 0.0457, 0.25, 0.1037], ["Ru", "4c", 0.3738, 0.25, 0.846], ["Zn", "8d", 0.1624, 0.0561, 0.5876]], "relaxed_in": "r²SCAN", "starting_structure": "a calculated one from the Alexandria database"}, "values": {"sites": {"Ru": {"isomer_shift_mm_per_s": -0.18, "quadrupole_coupling_mm_per_s": 0.83, "Vzz_1e21_V_per_m2": 10.7, "asymmetry": 0.15, "Vzz_axis": "at 88° to its shortest bond (to Zn)"}}}, "ground_state": {"method": "r²SCAN", "program": "dft", "energy_above_hull_meV_per_atom": 30, "magnetic_order": "none"}, "notes_on_the_results": {"notes": ["By Löwdin's projections, Ru's d orbitals hold 7.95 electrons, and dxy + dx²−y² − (dxz + dyz)/2 − dz² is −0.01, with z along the axis of Vzz. These counts move charge from anions to cations, so they compare only between sites with like neighbours, and to about 0.03 electron. A positive imbalance makes Vzz more positive, but uneven p orbitals, which aren't counted, often outweigh it."]}, "run_times": {"this_property": ["r²SCAN single point with electric field gradients, 2 runs (16 atoms): 13 s (300 k-points) and 26 s (672 k-points) on 16 vCPUs (AMD EPYC).", "r²SCAN single point (16 atoms, 300 k-points): 18 s on 16 vCPUs (AMD EPYC).", "Together these used 15 vCPU-minutes."]}}